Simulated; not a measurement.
{"formula": "C10H8CaO11Zn", "space_group": "P2/c", "property": "Bader charges", "method": {"name": "r²SCAN+rVV10, with Bader's analysis of the density", "program": "our DFT code", "known_error": "In our tests on over 100 crystals, our DFT code's and VASP's mean charges of an element differed by 0.01 e in the median, and by about 0.3 e at most, in perchlorates, where our DFT code's match a calculation with all the electrons."}, "notes": ["Sites are numbered by element in the order of the structure's list, and are given only where an element's atoms differ by 0.05 e or more.", "A Bader charge is not an oxidation state: in a salt it's usually smaller, and in an alloy it also counts how the atoms share the space.", "Our own script averages the atoms' charges, and gives any maximum of the density on a bond between two like atoms of a non-metal or metalloid to those atoms.", "The remaining notes are on the crystal's structure and ground state.", "The gap in r²SCAN+rVV10 is typically 20 to 30% too narrow, by our tests."], "structure": {"cell": {"a": 6.054, "b": 9.637, "c": 11.34, "beta": 115.59}, "sites": [["Ca", "2e", 0, 0.0126, 0.25], ["Zn", "2f", 0.5, 0.2595, 0.25], ["H", "4g", 0.258, 0.3953, 0.9046], ["H", "4g", 0.3609, 0.3794, 0.7132], ["H", "4g", 0.4638, 0.1545, 0.8363], ["H", "4g", 0.4502, 0.0091, 0.6025], ["C", "4g", 0.0354, 0.3556, 0.0059], ["C", "4g", 0.0838, 0.2021, 0.0073], ["C", "4g", 0.1107, 0.4166, 0.4405], ["C", "4g", 0.1433, 0.4401, 0.9463], ["C", "4g", 0.2337, 0.3304, 0.3777], ["O", "2f", 0.5, 0.6822, 0.25], ["O", "4g", 0.0282, 0.1377, 0.5955], ["O", "4g", 0.2173, 0.2013, 0.3787], ["O", "4g", 0.2497, 0.1487, 0.1122], ["O", "4g", 0.3517, 0.3947, 0.3247], ["O", "4g", 0.4081, 0.07, 0.8615]], "relaxed_in": "r²SCAN+rVV10", "starting_structure": "a measured one from the Crystallography Open Database"}, "values": {"mean_charges_e": {"Ca": 1.7, "Zn": 1.37, "H": 0.49, "C": 0.69, "O": -1.26}, "charges_of_unlike_sites_e": {"H1": 0.1, "H2": 0.6, "H3": 0.62, "H4": 0.63, "C1": -0.05, "C2": 1.78, "C3": 0.0, "C4": -0.01, "C5": 1.71, "O1": -1.19, "O2": -1.27, "O3": -1.28, "O4": -1.27, "O5": -1.25, "O6": -1.25}, "mean_basin_volumes_Å3": {"Ca": 11.9, "Zn": 10.0, "H": 3.3, "C": 7.6, "O": 15.8}}, "ground_state": {"method": "r²SCAN+rVV10", "program": "our DFT code", "energy_above_hull_meV_per_atom": 121, "magnetic_order": "none"}, "run_times": {"this_property": ["Our DFT code, r²SCAN+rVV10 single point with Bader charges (62 atoms, 72 k-points): 37 s on 16 vCPUs (AMD EPYC)."]}}